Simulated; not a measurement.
{"series": "on bare anatase TiO₂(101): SiH₂L₂ dissociates at its bond to L", "what_changes": "the ligand L", "about": "These values are gathered from the members' own records, and the series may have further members that aren't given here. A pair of members is compared in the methods that have both. The methods disagree on it if two put it in opposite orders, each by more than any stated margin, and it's otherwise too close to tell if one is within that margin. Signs are counted likewise. A percentage is null where the mean size is within the margin. Agreement between methods doesn't show that they're right.", "quantities": [{"quantity": "the barrier from the lowest earlier minimum on the surface to the saddle, in eV", "methods_and_checks": ["Plane-wave PAW DFT on slabs in VASP 6.6.1, with no zero-point terms. A learned potential proposed the structures, r²SCAN+rVV10 converged them, and any other method is a single point on those. This sort of step missed our check against measurements. Against 2 measured activation energies of water's and methanol's sticking on Si(001), with zero-point terms added, r²SCAN+rVV10 was off by 0.45 eV on average (123% of their mean size), and too low in each. On the same structures the error was 0.27 eV (74%) in HSE06-D3(BJ), 0.33 eV (92%) in rev-vdW-DF2, 0.15 eV (40%) in RPBE. An apparent activation energy of sticking is only a rough measure of the saddle's energy from the gas. No precursor was checked. These checks, and any counts of repeated searches, are from calculations in our DFT code, another code. On our DFT code's structures for 81 cases, VASP's barriers and energies differed from that code's by a mean 0.016 eV in r²SCAN+rVV10 (1.4% of their mean size), by 0.009 eV or less in HSE06-D3(BJ) and RPBE (under 1%), and by 0.031 eV in rev-vdW-DF2 (3%). In the 38 quickest of 64 cases that were repeated whole, r²SCAN+rVV10's values differed by a median 0.013 eV (1%). But three of those searches ended with another path or site, and had values up to fourfold, or 1.5 eV, apart. RPBE has no dispersion term, so can put a state that dispersion binds, as it does a large adsorbed molecule, far too high. The methods' agreement is therefore also counted without it."], "members": [{"member": "Cl", "note": "Its own record lists a doubt.", "r²SCAN+rVV10": 0.32, "HSE06-D3(BJ)": 0.26, "rev-vdW-DF2": 0.28, "RPBE": 0.23}, {"member": "NEt₂", "note": "Its own record lists a doubt. In its adsorbed state a bond of the gas is already over 20% longer.", "r²SCAN+rVV10": 0.02, "HSE06-D3(BJ)": 0.04, "rev-vdW-DF2": -0.01, "RPBE": -0.09}], "agreement": {"margin": 0.03, "all methods but RPBE": {"on_each_member's_sign": {"agree": 1, "disagree": 0, "too_close_to_tell": 1}, "on_each_pair's_order": {"agree": 1, "disagree": 0}}, "all methods": {"on_each_member's_sign": {"agree": 1, "disagree": 1}, "on_each_pair's_order": {"agree": 1, "disagree": 0}}, "HSE06-D3(BJ) against r²SCAN+rVV10": {"on_each_member's_sign": {"agree": 1, "disagree": 0, "too_close_to_tell": 1}, "on_each_pair's_order": {"agree": 1, "disagree": 0}, "mean_difference": -0.02, "mean_absolute_difference_as_percent_of_the_mean_size": 23.5, "mean_absolute_difference_in_changes_between_members_as_percent_of_their_mean_size": 26.7}, "rev-vdW-DF2 against r²SCAN+rVV10": {"on_each_member's_sign": {"agree": 1, "disagree": 0, "too_close_to_tell": 1}, "on_each_pair's_order": {"agree": 1, "disagree": 0}, "mean_difference": -0.035, "mean_absolute_difference_as_percent_of_the_mean_size": 20.6, "mean_absolute_difference_in_changes_between_members_as_percent_of_their_mean_size": 3.3}, "RPBE against r²SCAN+rVV10": {"on_each_member's_sign": {"agree": 1, "disagree": 0, "too_close_to_tell": 1}, "on_each_pair's_order": {"agree": 1, "disagree": 0}, "mean_difference": -0.1, "mean_absolute_difference_as_percent_of_the_mean_size": 58.8, "mean_absolute_difference_in_changes_between_members_as_percent_of_their_mean_size": 6.7}}}, {"quantity": "the largest rise on the whole way from the reactants to the products, any desorption included, in eV", "methods_and_checks": ["Plane-wave PAW DFT on slabs in VASP 6.6.1, with no zero-point terms. A learned potential proposed the structures, r²SCAN+rVV10 converged them, and any other method is a single point on those. This sort of step missed our check against measurements. Against 2 measured activation energies of water's and methanol's sticking on Si(001), with zero-point terms added, r²SCAN+rVV10 was off by 0.45 eV on average (123% of their mean size), and too low in each. On the same structures the error was 0.27 eV (74%) in HSE06-D3(BJ), 0.33 eV (92%) in rev-vdW-DF2, 0.15 eV (40%) in RPBE. An apparent activation energy of sticking is only a rough measure of the saddle's energy from the gas. No precursor was checked. These checks, and any counts of repeated searches, are from calculations in our DFT code, another code. On our DFT code's structures for 81 cases, VASP's barriers and energies differed from that code's by a mean 0.016 eV in r²SCAN+rVV10 (1.4% of their mean size), by 0.009 eV or less in HSE06-D3(BJ) and RPBE (under 1%), and by 0.031 eV in rev-vdW-DF2 (3%). In the 38 quickest of 64 cases that were repeated whole, r²SCAN+rVV10's values differed by a median 0.013 eV (1%). But three of those searches ended with another path or site, and had values up to fourfold, or 1.5 eV, apart. RPBE has no dispersion term, so can put a state that dispersion binds, as it does a large adsorbed molecule, far too high. The methods' agreement is therefore also counted without it."], "members": [{"member": "Cl", "note": "Its own record lists a doubt.", "r²SCAN+rVV10": 0.32, "HSE06-D3(BJ)": 0.26, "rev-vdW-DF2": 0.28, "RPBE": 0.52}, {"member": "NEt₂", "note": "Its own record lists a doubt. In its adsorbed state a bond of the gas is already over 20% longer.", "r²SCAN+rVV10": 0.02, "HSE06-D3(BJ)": 0.04, "rev-vdW-DF2": 0.0, "RPBE": 1.34}], "agreement": {"margin": 0.03, "all methods but RPBE": {"on_each_member's_sign": {"agree": 1, "disagree": 0, "too_close_to_tell": 1}, "on_each_pair's_order": {"agree": 1, "disagree": 0}}, "all methods": {"on_each_member's_sign": {"agree": 1, "disagree": 0, "too_close_to_tell": 1}, "on_each_pair's_order": {"agree": 0, "disagree": 1}}, "HSE06-D3(BJ) against r²SCAN+rVV10": {"on_each_member's_sign": {"agree": 1, "disagree": 0, "too_close_to_tell": 1}, "on_each_pair's_order": {"agree": 1, "disagree": 0}, "mean_difference": -0.02, "mean_absolute_difference_as_percent_of_the_mean_size": 23.5, "mean_absolute_difference_in_changes_between_members_as_percent_of_their_mean_size": 26.7}, "rev-vdW-DF2 against r²SCAN+rVV10": {"on_each_member's_sign": {"agree": 1, "disagree": 0, "too_close_to_tell": 1}, "on_each_pair's_order": {"agree": 1, "disagree": 0}, "mean_difference": -0.03, "mean_absolute_difference_as_percent_of_the_mean_size": 17.6, "mean_absolute_difference_in_changes_between_members_as_percent_of_their_mean_size": 6.7}, "RPBE against r²SCAN+rVV10": {"on_each_member's_sign": {"agree": 1, "disagree": 0, "too_close_to_tell": 1}, "on_each_pair's_order": {"agree": 0, "disagree": 1}, "mean_difference": 0.76, "mean_absolute_difference_as_percent_of_the_mean_size": 447.1, "mean_absolute_difference_in_changes_between_members_as_percent_of_their_mean_size": 373.3}}}, {"quantity": "the saddle's energy from the gas, in eV", "methods_and_checks": ["Plane-wave PAW DFT on slabs in VASP 6.6.1, with no zero-point terms. A learned potential proposed the structures, r²SCAN+rVV10 converged them, and any other method is a single point on those. This sort of step missed our check against measurements. Against 2 measured activation energies of water's and methanol's sticking on Si(001), with zero-point terms added, r²SCAN+rVV10 was off by 0.45 eV on average (123% of their mean size), and too low in each. On the same structures the error was 0.27 eV (74%) in HSE06-D3(BJ), 0.33 eV (92%) in rev-vdW-DF2, 0.15 eV (40%) in RPBE. An apparent activation energy of sticking is only a rough measure of the saddle's energy from the gas. No precursor was checked. These checks, and any counts of repeated searches, are from calculations in our DFT code, another code. On our DFT code's structures for 81 cases, VASP's barriers and energies differed from that code's by a mean 0.016 eV in r²SCAN+rVV10 (1.4% of their mean size), by 0.009 eV or less in HSE06-D3(BJ) and RPBE (under 1%), and by 0.031 eV in rev-vdW-DF2 (3%). In the 38 quickest of 64 cases that were repeated whole, r²SCAN+rVV10's values differed by a median 0.013 eV (1%). But three of those searches ended with another path or site, and had values up to fourfold, or 1.5 eV, apart. RPBE has no dispersion term, so can put a state that dispersion binds, as it does a large adsorbed molecule, far too high. The methods' agreement is therefore also counted without it."], "members": [{"member": "Cl", "note": "Its own record lists a doubt.", "r²SCAN+rVV10": -0.43, "HSE06-D3(BJ)": -0.59, "rev-vdW-DF2": -0.35, "RPBE": 0.52}, {"member": "NEt₂", "note": "Its own record lists a doubt. In its adsorbed state a bond of the gas is already over 20% longer.", "r²SCAN+rVV10": -1.41, "HSE06-D3(BJ)": -1.56, "rev-vdW-DF2": -1.12, "RPBE": 1.25}], "agreement": {"margin": 0.03, "all methods but RPBE": {"on_each_member's_sign": {"agree": 2, "disagree": 0}, "on_each_pair's_order": {"agree": 1, "disagree": 0}}, "all methods": {"on_each_member's_sign": {"agree": 0, "disagree": 2}, "on_each_pair's_order": {"agree": 0, "disagree": 1}}, "HSE06-D3(BJ) against r²SCAN+rVV10": {"on_each_member's_sign": {"agree": 2, "disagree": 0}, "on_each_pair's_order": {"agree": 1, "disagree": 0}, "mean_difference": -0.155, "mean_absolute_difference_as_percent_of_the_mean_size": 16.8, "mean_absolute_difference_in_changes_between_members_as_percent_of_their_mean_size": 1.0}, "rev-vdW-DF2 against r²SCAN+rVV10": {"on_each_member's_sign": {"agree": 2, "disagree": 0}, "on_each_pair's_order": {"agree": 1, "disagree": 0}, "mean_difference": 0.185, "mean_absolute_difference_as_percent_of_the_mean_size": 20.1, "mean_absolute_difference_in_changes_between_members_as_percent_of_their_mean_size": 21.4}, "RPBE against r²SCAN+rVV10": {"on_each_member's_sign": {"agree": 0, "disagree": 2}, "on_each_pair's_order": {"agree": 0, "disagree": 1}, "mean_difference": 1.81, "mean_absolute_difference_as_percent_of_the_mean_size": 196.2, "mean_absolute_difference_in_changes_between_members_as_percent_of_their_mean_size": 174.5}}}, {"quantity": "the adsorption energy, in eV", "methods_and_checks": ["Plane-wave PAW DFT on slabs in VASP 6.6.1, with no zero-point terms. A learned potential proposed the structures, r²SCAN+rVV10 converged them, and any other method is a single point on those. This sort of step missed our check against measurements. Against 2 measured activation energies of water's and methanol's sticking on Si(001), with zero-point terms added, r²SCAN+rVV10 was off by 0.45 eV on average (123% of their mean size), and too low in each. On the same structures the error was 0.27 eV (74%) in HSE06-D3(BJ), 0.33 eV (92%) in rev-vdW-DF2, 0.15 eV (40%) in RPBE. An apparent activation energy of sticking is only a rough measure of the saddle's energy from the gas. No precursor was checked. These checks, and any counts of repeated searches, are from calculations in our DFT code, another code. On our DFT code's structures for 81 cases, VASP's barriers and energies differed from that code's by a mean 0.016 eV in r²SCAN+rVV10 (1.4% of their mean size), by 0.009 eV or less in HSE06-D3(BJ) and RPBE (under 1%), and by 0.031 eV in rev-vdW-DF2 (3%). In the 38 quickest of 64 cases that were repeated whole, r²SCAN+rVV10's values differed by a median 0.013 eV (1%). But three of those searches ended with another path or site, and had values up to fourfold, or 1.5 eV, apart. RPBE has no dispersion term, so can put a state that dispersion binds, as it does a large adsorbed molecule, far too high. The methods' agreement is therefore also counted without it."], "members": [{"member": "Cl", "note": "Its own record lists a doubt.", "r²SCAN+rVV10": -0.75, "HSE06-D3(BJ)": -0.85, "rev-vdW-DF2": -0.63, "RPBE": 0.29}, {"member": "NEt₂", "note": "Its own record lists a doubt. In its adsorbed state a bond of the gas is already over 20% longer.", "r²SCAN+rVV10": -1.43, "HSE06-D3(BJ)": -1.6, "rev-vdW-DF2": -1.11, "RPBE": 1.34}], "agreement": {"margin": 0.03, "all methods but RPBE": {"on_each_member's_sign": {"agree": 2, "disagree": 0}, "on_each_pair's_order": {"agree": 1, "disagree": 0}}, "all methods": {"on_each_member's_sign": {"agree": 0, "disagree": 2}, "on_each_pair's_order": {"agree": 0, "disagree": 1}}, "HSE06-D3(BJ) against r²SCAN+rVV10": {"on_each_member's_sign": {"agree": 2, "disagree": 0}, "on_each_pair's_order": {"agree": 1, "disagree": 0}, "mean_difference": -0.135, "mean_absolute_difference_as_percent_of_the_mean_size": 12.4, "mean_absolute_difference_in_changes_between_members_as_percent_of_their_mean_size": 10.3}, "rev-vdW-DF2 against r²SCAN+rVV10": {"on_each_member's_sign": {"agree": 2, "disagree": 0}, "on_each_pair's_order": {"agree": 1, "disagree": 0}, "mean_difference": 0.22, "mean_absolute_difference_as_percent_of_the_mean_size": 20.2, "mean_absolute_difference_in_changes_between_members_as_percent_of_their_mean_size": 29.4}, "RPBE against r²SCAN+rVV10": {"on_each_member's_sign": {"agree": 0, "disagree": 2}, "on_each_pair's_order": {"agree": 0, "disagree": 1}, "mean_difference": 1.91, "mean_absolute_difference_as_percent_of_the_mean_size": 174.8, "mean_absolute_difference_in_changes_between_members_as_percent_of_their_mean_size": 254.4}}}, {"quantity": "the reaction energy, in eV", "methods_and_checks": ["Plane-wave PAW DFT on slabs in VASP 6.6.1, with no zero-point terms. A learned potential proposed the structures, r²SCAN+rVV10 converged them, and any other method is a single point on those. This sort of step missed our check against measurements. Against 2 measured activation energies of water's and methanol's sticking on Si(001), with zero-point terms added, r²SCAN+rVV10 was off by 0.45 eV on average (123% of their mean size), and too low in each. On the same structures the error was 0.27 eV (74%) in HSE06-D3(BJ), 0.33 eV (92%) in rev-vdW-DF2, 0.15 eV (40%) in RPBE. An apparent activation energy of sticking is only a rough measure of the saddle's energy from the gas. No precursor was checked. These checks, and any counts of repeated searches, are from calculations in our DFT code, another code. On our DFT code's structures for 81 cases, VASP's barriers and energies differed from that code's by a mean 0.016 eV in r²SCAN+rVV10 (1.4% of their mean size), by 0.009 eV or less in HSE06-D3(BJ) and RPBE (under 1%), and by 0.031 eV in rev-vdW-DF2 (3%). In the 38 quickest of 64 cases that were repeated whole, r²SCAN+rVV10's values differed by a median 0.013 eV (1%). But three of those searches ended with another path or site, and had values up to fourfold, or 1.5 eV, apart. RPBE has no dispersion term, so can put a state that dispersion binds, as it does a large adsorbed molecule, far too high. The methods' agreement is therefore also counted without it."], "members": [{"member": "Cl", "note": "Its own record lists a doubt.", "r²SCAN+rVV10": -1.55, "HSE06-D3(BJ)": -1.69, "rev-vdW-DF2": -1.3, "RPBE": -0.08}, {"member": "NEt₂", "note": "Its own record lists a doubt. In its adsorbed state a bond of the gas is already over 20% longer.", "r²SCAN+rVV10": -1.87, "HSE06-D3(BJ)": -2.04, "rev-vdW-DF2": -1.56, "RPBE": 0.75}], "agreement": {"margin": 0.03, "all methods but RPBE": {"on_each_member's_sign": {"agree": 2, "disagree": 0}, "on_each_pair's_order": {"agree": 1, "disagree": 0}}, "all methods": {"on_each_member's_sign": {"agree": 1, "disagree": 1}, "on_each_pair's_order": {"agree": 0, "disagree": 1}}, "HSE06-D3(BJ) against r²SCAN+rVV10": {"on_each_member's_sign": {"agree": 2, "disagree": 0}, "on_each_pair's_order": {"agree": 1, "disagree": 0}, "mean_difference": -0.155, "mean_absolute_difference_as_percent_of_the_mean_size": 9.1, "mean_absolute_difference_in_changes_between_members_as_percent_of_their_mean_size": 9.4}, "rev-vdW-DF2 against r²SCAN+rVV10": {"on_each_member's_sign": {"agree": 2, "disagree": 0}, "on_each_pair's_order": {"agree": 1, "disagree": 0}, "mean_difference": 0.28, "mean_absolute_difference_as_percent_of_the_mean_size": 16.4, "mean_absolute_difference_in_changes_between_members_as_percent_of_their_mean_size": 18.8}, "RPBE against r²SCAN+rVV10": {"on_each_member's_sign": {"agree": 1, "disagree": 1}, "on_each_pair's_order": {"agree": 0, "disagree": 1}, "mean_difference": 2.04, "mean_absolute_difference_as_percent_of_the_mean_size": 119.6, "mean_absolute_difference_in_changes_between_members_as_percent_of_their_mean_size": 359.4}}}]}